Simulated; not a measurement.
{"formula": "Ti2Ta4C3Sb3", "space_group": "C2/c", "property": "electric field gradients and quadrupole couplings", "method": {"name": "r²SCAN", "program": "dft", "known_error": "In our tests on 74 crystals, 83 quadrupole couplings of various elements lay typically 10% from the measured ones, and within 25% four times in five, though small ones can be far off."}, "notes": ["The gradients are for atoms at rest. Vzz is the tensor's principal value of largest size. A coupling is the size of eQVzz/h, for the isotope's tabulated quadrupole moment Q (Stone, IAEA, INDC(NDS)-0833, 2021). A site's number counts its element's sites in the structure's order.", "Spin–orbit coupling is left out, which can move the gradients at and beside Ta and Sb. In our tests it moved some heavy elements' by next to nothing, and Bi's in Bi₂Se₃ by over half."], "caution": "Some of these results are doubtful; see the notes after them.", "structure": {"cell": {"a": 10.047, "b": 5.802, "c": 13.216, "beta": 104.69}, "sites": [["Ti", "8f", 0.0537, 0.082, 0.9158], ["Ta", "8f", 0.1106, 0.4134, 0.0823], ["Ta", "8f", 0.2242, 0.418, 0.4178], ["C", "4c", 0.25, 0.25, 0], ["C", "8f", 0.0823, 0.2468, 0.5], ["Sb", "4e", 0, 0.5879, 0.25], ["Sb", "8f", 0.1643, 0.0808, 0.2501]], "relaxed_in": "r²SCAN", "starting_structure": "a calculated one from the Open Quantum Materials Database"}, "values": {"sites": {"Ti": {"Vzz_1e21_V_per_m2": 0.78, "asymmetry": 0.22, "isotope": "49Ti", "quadrupole_coupling_size_MHz": 4.68, "highest_NQR_line_MHz": 0.998}, "Ta1": {"Vzz_1e21_V_per_m2": 6.63, "asymmetry": 0.02, "isotope": "181Ta", "quadrupole_coupling_size_MHz": 508, "highest_NQR_line_MHz": 109}, "Ta2": {"Vzz_1e21_V_per_m2": 6.81, "asymmetry": 0.05, "isotope": "181Ta", "quadrupole_coupling_size_MHz": 522, "highest_NQR_line_MHz": 112}, "C1": {"Vzz_1e21_V_per_m2": 0.56, "asymmetry": 0.13}, "C2": {"Vzz_1e21_V_per_m2": -0.36, "asymmetry": 0.13}, "Sb1": {"Vzz_1e21_V_per_m2": -14.8, "asymmetry": 0.03, "Vzz_axis": "at 42° to its shortest bond (to Ti)", "isotope": "121Sb", "quadrupole_coupling_size_MHz": 195, "highest_NQR_line_MHz": 58.4}, "Sb2": {"Vzz_1e21_V_per_m2": -14.1, "asymmetry": 0.06, "Vzz_axis": "at 42° to its shortest bond (to Ti)", "isotope": "121Sb", "quadrupole_coupling_size_MHz": 186, "highest_NQR_line_MHz": 55.6}}}, "ground_state": {"method": "r²SCAN", "program": "dft", "energy_above_hull_meV_per_atom": 99, "magnetic_order": "none"}, "notes_on_the_results": {"notes": ["By Löwdin's projections, Sb1's p orbital along the axis of Vzz holds 1.32 electrons, and the two across it 1.14 each on average; Sb2's p orbital along the axis of Vzz holds 1.31 electrons, and the two across it 1.15 each on average. These counts move charge from anions to cations, so they compare only between sites with like neighbours, and to about 0.03 electron. In our tests an imbalance of under 0.2 electron followed the gradient poorly.", "At Ti, Ta1, Ta2, C1 and C2, a coarser mesh of k-points may change the gradient by up to a quarter, or by 0.04 × 10²¹ V/m² where it is small."]}, "run_times": {"this_property": ["r²SCAN single point with electric field gradients, 2 runs (24 atoms): 49 s (240 k-points) and 73 s (540 k-points) on 16 vCPUs (Intel Xeon).", "r²SCAN single point (24 atoms, 240 k-points): 89 s on 16 vCPUs (Intel Xeon).", "Together these used 56 vCPU-minutes."]}}